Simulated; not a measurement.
{"subject": "Diffusion of one Pb adatom on Ru(0001), with a full layer of H in fcc hollows", "series": ["Adatoms on Ru(0001), with a full layer of H in fcc hollows, in which the adatom changes"], "substrate": "The cell has Ru₆₄H₁₆ and one adatom, in 10.79 × 10.79 Å at 120°, and is 22.9 Å high. The slab was cut from the bulk crystal, with 4 atomic layers. The lowest 2 are held at the bulk's places. Its lattice constants are r²SCAN+rVV10's. The clean slab was relaxed in each semilocal method, also from one random shake, which found nothing lower by over 0.02 eV.", "method": {"r²SCAN+rVV10": "Plane-wave PAW in the DFT code, with a cutoff of 510 eV (the middle of a smooth one), 3 × 3 k-points centred on Γ, Gaussian smearing of 0.15 eV extrapolated to zero, and a dipole correction. Sites and saddles were run without spin, unless a test of each found a lower magnetic state. Each site and saddle is converged to 0.03 eV/Å on DFT's own forces, and each saddle's DFT curvature along its path is negative or nearly zero, unless a doubt says otherwise. Forces had an SCF tolerance of 1e-6 eV an atom, which is looser than the default. Each energy had the default, and the program's search for lower electronic states.", "rev-vdW-DF2": "Converged in the same way in the same cell, with a cutoff of 510 eV. Its points began at r²SCAN+rVV10's, and it had no search of its own for other sites or paths.", "RPBE": "Converged in the same way in the same cell, with a cutoff of 510 eV. Its points began at r²SCAN+rVV10's, and it had no search of its own for other sites or paths.", "search": "The learned potential PET-MAD-S v1.6.0, corrected to this case's 18 r²SCAN+rVV10 points, proposed the structures. From 6 unlike places it found 4 sites and traced 3 paths between sites. Exchange with the surface's atoms isn't covered. Every energy here is DFT's, but which sites a saddle joins, and the stability of each point in other directions, rest on that corrected potential. Two uncorrected potentials also relaxed starts on and between the surface's caps. DFT tried 1 proposal of theirs, which gave no site under the lowest until then.", "left_out": "The energies have no zero-point or thermal part, and no spin–orbit coupling. The cell is neutral, and the surface has no defects but those named."}, "known_errors": ["Against 87 measured barriers on flat faces, mostly of metals, r²SCAN+rVV10's median error is 26% (0.08 eV), more often too high than too low, which misses our mark of 20%. Between cases that share an adatom or a substrate and differ by over 0.1 eV, it has the right order in 169 of 186 pairs, with a mean error of 47% of the mean difference. The measurements have errors too, and those of different laboratories sometimes differ severalfold. Only 9 of them aren't on metals (Ge(001), Si(001), TiO2(110), graphene), and there the median error is 31% (0.09 eV), or 26% in PBEsol.", "Against 26 measured adsorption energies of metal atoms, nearly all on metals, r²SCAN+rVV10's median error is 26% (0.53 eV; always guessing the measured median gives 15%), and it binds too strongly in 21. That misses our mark of 10%.", "A harder search from other starts, begun on another potential, was made for 19 random cases of this sort (4 slower ones, on the less symmetric faces above all, had not ended, and may do worse). It changed 1 of 18 barriers by over 0.03 eV (+0.12 eV), and 3 more had a value in only one of the searches. Rearranged structures are only met by chance, and it met one over 0.1 eV below the usual search's lowest in 4 of those cases. In one its lowest site was 0.1 eV (3%) lower.", "Thicker or wider slabs of this sort weren't tried with an adatom."], "meanings": "An adsorption energy is from the clean slab and the free atom, and is negative where the atom binds. A barrier for hopping is the highest saddle on the lowest route that was found from the adatom's lowest site to a copy of it, less that site's energy. A structure counts as rearranged, and not as a site, if an atom of the slab has left its place, or if the adatom lies over 2 Å below where it would touch the slab from above (by covalent radii). Hydrogen isn't counted in that height, and at a site the hydrogens may have turned, and one may have left its atom, by up to 4.2 Å.", "energies_eV": {"barrier for hopping, in the easiest direction": {"r²SCAN+rVV10": 0.055, "rev-vdW-DF2": 0.043, "RPBE": 0.048}, "adsorption energy": {"r²SCAN+rVV10": -3.144, "rev-vdW-DF2": -3.15, "RPBE": -2.427}}, "agreement_between_methods": ["The barrier for hopping spans 0.012 eV among these 3 methods, or 25% of their mean size.", "The adsorption energy spans 0.723 eV among these 3 methods, or 25% of their mean size.", "They agree on the sign of each energy that more than one of them gives."], "rates_per_second": {"about": "At 25, 100, 250 and 400 °C, for crossing one copy of that saddle from the site that its barrier counts from, by transition-state theory with no tunnelling or recrossing. The prefactors haven't been checked against measurements, and an error of 0.1 eV in a barrier changes a rate 49-fold at 25 °C and 5.6-fold at 400 °C.", "hopping, in the easiest direction": {"prefactor": "6.2e12, 7.8e12, 1.1e13, 1.4e13 (assumed to be kT/h, so these rates may be tenfold off or more)", "note": "The barrier is under 3 kT from 25 °C in r²SCAN+rVV10, rev-vdW-DF2 and RPBE. The motion is then no longer by separate hops, and the rate is only a scale.", "r²SCAN+rVV10": "7.3e11, 1.4e12, 3.2e12, 5.4e12", "rev-vdW-DF2": "1.2e12, 2.0e12, 4.2e12, 6.7e12", "RPBE": "9.6e11, 1.7e12, 3.8e12, 6.1e12", "fastest_over_slowest": "1.6, 1.5, 1.3, 1.2"}}, "routes_in_r²SCAN+rVV10": {"barrier for hopping, in the easiest direction": "Routes of this height span the whole plane. On the corrected potential one of them has 4 moves, of 0.4, 1.0, 1.0 and 0.4 Å, and advances by (-1.3, 2.3) Å."}, "sites_and_saddles_in_r²SCAN+rVV10": {"lowest site": {"nearest_neighbours_A": "3 H at 2.25, 3 Ru at 2.96", "height_over_the_clean_slab's_outermost_atom_A": 1.51, "most_displaced_atom_of_the_slab": "H, by 0.09 Å", "adatom's_Bader_charge_e": 0.65, "adatom's_Hirshfeld_moment_muB": 0.0, "change_in_the_work_function_eV": -0.73, "atoms_around_the_adatom_A": "Pb 0.00 0.00 0.00; H 1.43 0.82 -1.53; H -1.43 0.82 -1.53; H 0.00 -1.65 -1.53; Ru 0.00 1.58 -2.51; Ru 1.36 -0.79 -2.51; Ru -1.37 -0.79 -2.51; H 2.68 -1.55 -1.48; H -2.68 -1.55 -1.48; H 0.00 3.09 -1.48; Ru 2.73 1.57 -2.55; Ru -2.73 1.57 -2.55; Ru 0.00 -3.15 -2.55"}, "saddle of the hop": {"energy_over_the_lowest_site_eV": 0.055, "nearest_neighbours_A": "1 H at 2.24, 1 H at 2.25, 1 H at 2.32, 1 Ru at 2.88, 1 Ru at 2.92, 1 Ru at 3.02", "height_over_the_clean_slab's_outermost_atom_A": 1.48, "most_displaced_atom_of_the_slab": "H, by 0.60 Å", "adatom's_Bader_charge_e": 0.64, "adatom's_Hirshfeld_moment_muB": 0.0, "change_in_the_work_function_eV": -0.69, "adatom's_rough_share_of_the_motion_along_the_path": 0.31, "atoms_around_the_adatom_A": "Pb 0.00 0.00 0.00; H -1.51 0.66 -1.53; H 1.78 0.34 -1.33; H -0.08 -1.80 -1.47; Ru -0.08 1.41 -2.51; Ru 1.28 -0.94 -2.45; Ru -1.44 -0.96 -2.48; H -0.08 2.91 -1.46; H 2.60 -1.76 -1.47; H -2.76 -1.71 -1.45; Ru 2.62 1.40 -2.50; Ru -2.82 1.41 -2.53; Ru -0.09 -3.31 -2.51; H 2.62 2.94 -1.46"}, "other site 1": {"energy_over_the_lowest_site_eV": 0.004, "nearest_neighbours_A": "1 H at 2.22, 1 Ru at 2.72, 2 H at 2.75, 2 Ru at 2.97", "height_over_the_clean_slab's_outermost_atom_A": 1.41, "most_displaced_atom_of_the_slab": "H, by 1.33 Å, with its neighbours 2 Ru at 1.77, 2 H at 1.82, 1 Ru at 2.10 Å", "adatom's_Bader_charge_e": 0.59, "adatom's_Hirshfeld_moment_muB": 0.0, "change_in_the_work_function_eV": -0.61, "atoms_around_the_adatom_A": "Pb 0.00 0.00 0.00; H 1.50 -0.87 -1.39; Ru -1.01 0.58 -2.46; H -1.04 2.11 -1.43; H -2.35 -0.16 -1.43; Ru 1.68 0.60 -2.38; Ru 0.32 -1.76 -2.38; H 1.70 2.11 -1.36; H -0.97 -2.53 -1.36; H 3.12 -0.06 -1.41; H 1.61 -2.68 -1.41; Ru 0.35 2.93 -2.44; Ru -2.36 -1.77 -2.44"}, "other site 2": {"energy_over_the_lowest_site_eV": 0.051, "nearest_neighbours_A": "1 H at 2.25, 1 H at 2.29, 1 H at 2.42, 1 Ru at 2.80, 1 Ru at 2.90, 1 H at 3.11, 1 Ru at 3.13", "height_over_the_clean_slab's_outermost_atom_A": 1.45, "most_displaced_atom_of_the_slab": "H, by 0.85 Å", "adatom's_Bader_charge_e": 0.64, "adatom's_Hirshfeld_moment_muB": 0.0, "change_in_the_work_function_eV": -0.68, "atoms_around_the_adatom_A": "Pb 0.00 0.00 0.00; H 0.89 -1.62 -1.28; H -1.24 1.20 -1.50; H 1.57 1.17 -1.43; Ru -1.19 -0.43 -2.50; Ru 1.52 -0.43 -2.42; H -2.49 -1.17 -1.45; Ru 0.18 1.93 -2.46; H 2.92 -1.13 -1.46; Ru 0.16 -2.75 -2.46; H 0.17 3.46 -1.43; H -1.16 -3.52 -1.43; Ru -2.56 1.95 -2.50; H 1.49 -3.59 -1.48"}}, "clean_surface": {"work_function_eV": {"r²SCAN+rVV10": 5.06, "rev-vdW-DF2": 5.17, "RPBE": 4.83}, "top_layer's_d_band_centre_from_the_Fermi_level_eV": {"r²SCAN+rVV10": {"Ru": -1.83}}}, "free_atom": {"moment_muB": {"r²SCAN+rVV10": 2.0, "rev-vdW-DF2": 2.0, "RPBE": 2.0}, "has_fractional_occupations_in": ["rev-vdW-DF2"]}, "run_times": ["r²SCAN+rVV10 relaxation of a clean slab (80 atoms): 441 s on 16 vCPUs (AMD EPYC).", "search for sites and paths on the learned potential PET-MAD-S v1.6.0 (81 atoms): 227 s on 8 vCPUs (Intel Xeon).", "r²SCAN+rVV10 single points that steer the search in the DFT code, 5 runs (81 atoms): 10 to 25 s each on one H100.", "search for sites and paths on the learned potential PET-MAD-S v1.6.0, corrected to the DFT points so far, 4 runs (81 atoms): 128 to 495 s each on 8 vCPUs (AMD EPYC, Intel Xeon).", "r²SCAN+rVV10 points that settle a minimum, and its search for lower states, in the DFT code, 3 runs (81 atoms): 45 to 60 s each on one H100.", "r²SCAN+rVV10 points that settle a saddle, and its search for lower states, in the DFT code, 2 runs (81 atoms): 53 to 57 s each on one H100.", "search for sites between the caps, on the learned potential PET-MAD-S v1.6.0 (81 atoms): 30 s on 16 vCPUs (Intel Xeon).", "search for sites between the caps, on the learned potential PET-OMat-S v1.0.0 (81 atoms): 23 s on 16 vCPUs (Intel Xeon).", "r²SCAN+rVV10 single point of a clean slab, with the search for lower states, in the DFT code (80 atoms): 426 s on 16 vCPUs (AMD EPYC).", "r²SCAN+rVV10 states of a free atom in the DFT code (1 atoms): 174 s on 8 vCPUs (AMD EPYC).", "rev-vdW-DF2 relaxation of a clean slab, 2 runs (80 atoms): 35 to 281 s each on 16 vCPUs (AMD EPYC).", "rev-vdW-DF2 single point of a clean slab, with the search for lower states, in the DFT code (80 atoms): 289 s on 16 vCPUs (AMD EPYC).", "rev-vdW-DF2 states of a free atom in the DFT code (1 atoms): 73 s on 8 vCPUs (AMD EPYC).", "rev-vdW-DF2 points that settle a minimum, and its search for lower states, in the DFT code, 3 runs (81 atoms): 34 to 45 s each on one H100.", "rev-vdW-DF2 points that settle a saddle, and its search for lower states, in the DFT code, 2 runs (81 atoms): 44 to 45 s each on one H100.", "RPBE relaxation of a clean slab, 2 runs (80 atoms): 30 to 266 s each on 16 vCPUs (AMD EPYC).", "RPBE single point of a clean slab, with the search for lower states, in the DFT code (80 atoms): 233 s on 16 vCPUs (AMD EPYC).", "RPBE states of a free atom in the DFT code (1 atoms): 71 s on 8 vCPUs (AMD EPYC).", "RPBE points that settle a minimum, and its search for lower states, in the DFT code, 3 runs (81 atoms): 31 to 38 s each on one H100.", "RPBE points that settle a saddle, and its search for lower states, in the DFT code, 2 runs (81 atoms): 37 to 56 s each on one H100."]}